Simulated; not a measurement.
{"formula": "Cu2TeI4", "space_group": "I4/m", "property": "relaxed structure and formation energy", "method": {"name": "r²SCAN+rVV10", "program": "dft"}, "notes": ["The values with spin–orbit coupling rest on a further run, with no atom moved. All the others leave it out.", "The hull is built from a list of measured and predicted phases of these elements, in the same method. Most of those were relaxed by a learned potential and then loosely by DFT, which in a few left the potential's cell as it was.", "In our tests the cohesive energies of 22 transition metals missed by 0.4 eV per atom on average, and a compound carries its elements' errors in proportion.", "The formation energy is relative to fcc Cu, trigonal Te and solid I₂.", "Our list of phases has no other structure of this formula, so none was compared.", "r²SCAN binds monovalent Cu in halides too weakly against divalent Cu and the metal, by 0.3 to 0.5 eV for each Cu atom in our tests against measurement. So it makes the real CuCl, CuBr and CuI unstable, and halides with less Cu too stable.", "r²SCAN+rVV10 puts Cu's and Ag's filled d levels too high, so such a compound's gap is typically 1 to 2 eV too narrow, and can close."], "values": {"formation_energy_eV_per_atom": -0.124, "energy_above_hull_meV_per_atom": 57, "cohesive_energy_eV_per_atom": 2.49, "band_gap_eV": 1.23, "gap_is_direct": false, "least_direct_gap_eV": 1.32, "density_g_per_cm3": 5.67, "volume_Å3_per_atom": 31.87, "magnetic_order": "none", "formation_energy_with_spin_orbit_eV_per_atom": -0.114, "band_gap_with_spin_orbit_eV": 1.18, "least_direct_gap_with_spin_orbit_eV": 1.2, "dimensions_of_bonding": 3, "is_polar": false, "nearest_neighbours_Å": {"Cu–I": 2.6, "Te–I": 3.01}, "neighbours": {"Cu": "4 I at 2.60 Å [CuI₄ tetrahedron, angles 97 to 116°]", "Te": "4 I at 3.01 Å [TeI₄ square]", "I": "2 Cu at 2.60 Å (83° apart) and 1 Te at 3.01 Å"}, "shortest_distances_of_other_pairs_Å": {"Cu–Cu": 3.46}, "lowest_mixture_of_other_formulas": [{"formula": "Cu3I4", "space_group": "P-43m", "share_of_atoms": 0.56, "formation_energy_eV_per_atom": -0.217, "structure_is_from": "OQMD"}, {"formula": "TeI4", "space_group": "Pnma", "share_of_atoms": 0.257, "formation_energy_eV_per_atom": -0.13, "structure_is_from": "the Materials Project"}, {"formula": "CuTe2I", "space_group": "P2_1/c", "share_of_atoms": 0.183, "formation_energy_eV_per_atom": -0.14, "structure_is_from": "the Materials Project"}], "energy_above_that_mixture_meV_per_atom": 57}, "structure": {"cell": {"a": 8.025, "c": 6.927}, "sites": [["Cu", "4d", 0, 0.5, 0.25], ["Te", "2a", 0, 0, 0], ["I", "8h", 0.1746, 0.3323, 0]], "relaxed_in": "r²SCAN+rVV10", "before_relaxation": {"source": "a calculated one from the Alexandria database", "space_group": "I4/m", "cell": {"a": 8.705, "c": 6.936}, "sites": [["Cu", "4d", 0, 0.5, 0.25], ["Te", "2a", 0, 0, 0], ["I", "8h", 0.1377, 0.3202, 0]]}}, "notes_on_the_results": {"notes": ["DFT reaches this structure both by itself and after a learned potential has taken the relaxation's first steps. No distortion of lower symmetry was looked for, except any that an order of spins or orbitals brings, so the crystal may be unstable against one.", "Through its 4 I, Cu shares edges with 2 Cu, and corners with 4 Te. Through its 4 I, Te shares corners with 8 Cu.", "No moments survive from a start with parallel spins.", "The band gap is indirect, from Γ to a point near k = (0.45, 0.16, 0.01). The least direct gap lies at a point near k = (0.36, 0.16, 0.01). Here k is in the reciprocal axes of the conventional cell."], "on_the_method": {"known_error": "On compounds with a large volume per atom in our tests, it missed measured formation enthalpies by 0.06 eV per atom and volumes by 1.7% on average. Its competing phases and elements may have used any of our builds. Put on one zero, their energies agreed within 0.13 meV per atom in nine of ten, but about one magnetic run in fifty ended in another state."}}, "run_times": {"relaxation_and_ground_state": ["The learned potential PET-MAD, first guess at the structure, which DFT may not use (7 atoms): 8 s on 4 vCPUs (Intel Xeon).", "r²SCAN+rVV10 single point, 4 runs (7 atoms): from 7 s (3×3×3 k-mesh) to 14 s (192 k-points) on 4 vCPUs (Intel Xeon), summing to 43 s.", "r²SCAN+rVV10 relaxation, 3 runs (7 atoms): from 9 s (3×3×3 k-mesh, 2 steps) to 21 s (45 k-points, 6 steps) on 4 vCPUs (Intel Xeon), summing to 46 s.", "r²SCAN+rVV10 single point with band energies, 3 runs (7 atoms, 45 k-points): from 15 s (bands at 30 k-points) to 20 s (bands at 42 k-points) on 4 vCPUs (Intel Xeon), summing to 53 s.", "r²SCAN+rVV10+SOC single point with band energies (7 atoms, 3×3×3 k-mesh, bands at 11 k-points): 11 s on 16 vCPUs (Intel Xeon).", "Together these used 13 vCPU-minutes."]}}